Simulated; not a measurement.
{"formula": "ScAl", "space_group": "P4/mmm", "property": "magnetic ordering temperature, exchange couplings and magnons", "method": {"name": "r²SCAN linear response, with a classical Monte Carlo", "program": "The DFT code and UppASD 6.0.2"}, "notes": ["The spins are turned slightly, with all the electrons free to relax, and the energy is mapped on E = −Σ J e·e over pairs of unit vectors, so a positive J favours parallel spins.", "The Curie–Weiss temperature is much rougher than an ordering temperature, and can have the wrong sign where couplings compete.", "A coupling's neighbours are the number of such pairs that an atom of its first site has, on average."], "caution": "Some of these results are doubtful; see the notes after them.", "values": {"neel_temperature_K": 128, "mean_field_temperature_K": 179, "curie_weiss_temperature_K": 104, "model_keeps_the_order": true, "magnon_bandwidth_meV": 508, "mean_spins_with_what_they_induce_μB": {"Sc": 0.35}, "chief_couplings": [{"pair": "Sc–Sc", "distance_Å": 3.06, "neighbours": 4, "spins": "parallel", "J_meV": 9.1}, {"pair": "Sc–Sc", "distance_Å": 4.14, "neighbours": 2, "spins": "opposed", "J_meV": 1.1}, {"pair": "Sc–Sc", "distance_Å": 4.32, "neighbours": 4, "spins": "parallel", "J_meV": -1.0}, {"pair": "Sc–Sc", "distance_Å": 5.15, "neighbours": 8, "spins": "opposed", "J_meV": -1.2}, {"pair": "Sc–Sc", "distance_Å": 5.99, "neighbours": 8, "spins": "opposed", "J_meV": -1.2}, {"pair": "Sc–Sc", "distance_Å": 6.12, "neighbours": 4, "spins": "parallel", "J_meV": 1.0}, {"pair": "Sc–Sc", "distance_Å": 7.99, "neighbours": 16, "spins": "opposed", "J_meV": 0.43}]}, "structure": {"cell": {"a": 3.058, "c": 4.14}, "sites": [["Sc", "1a", 0, 0, 0], ["Al", "1d", 0.5, 0.5, 0.5]], "relaxed_in": "r²SCAN", "starting_structure": "a guess, made by putting other elements into another crystal's structure, and relaxing or resizing it with learned potentials"}, "ground_state": {"method": "r²SCAN", "program": "dft", "energy_above_hull_meV_per_atom": 6, "magnetic_order": "antiferromagnetic"}, "notes_on_the_results": {"notes": ["In this calculation it is a metal.", "All of one atom's couplings add up to: Sc +46.2 meV. In such a sum each counts as positive where it favours this order. The model fades them out between 12 and 24 Å, and each sum is of the faded ones, though the chief couplings are given whole. In the model, parallel spins lie 9.7 meV per spin above this order, with the structure held.", "In the model this order is stable against every small turn, so no spiral, canting or other order lies lower.", "Moments this small change their size as they turn, which the model leaves out, so the temperatures may be wrong by a factor of two or more. Couplings that oppose this order cancel 31% of those that favour it. The Monte Carlo's figure is sensitive to errors in that share.", "The magnons are from linear spin-wave theory without anisotropy, and long waves travel at 41 km/s in the fastest direction and 28 in the slowest. But the long waves depend too much on distant couplings for that to be given as a value. The higher magnons would be broadened by the electrons' spin flips. The model holds these small moments at a fixed size, so its magnons may be far off.", "The response is on a k-mesh of 1,152 points, with a smearing of 0.1 eV.", "A metal's distant couplings converge slowly. In our test on 142 metals of up to 16 atoms, by the force theorem, a k-mesh 1.5 times as fine, with the couplings faded out by 36 Å, changed the mean-field temperature by a median 1%. It changed those stiffnesses and magnon speeds that we would give as values by a median 3%, and one in ten by over 14%, and it reversed the order's stability against small turns in 9 of the metals.", "The remaining notes are on the crystal's structure and ground state.", "The crystal lies 6 meV per atom above another structure of this formula, one from OQMD in space group Pbam.", "DFT often gives a metal weak moments that the real one lacks, so this one's may not be real."]}, "run_times": {"this_property": ["r²SCAN single point (4 atoms, 196 k-points, spin-polarised, light settings): 5 s on 4 vCPUs (Intel Xeon).", "r²SCAN single point with exchange couplings (4 atoms, 1,152 k-points, spin-polarised): 4.8 min on 4 vCPUs (Intel Xeon).", "UppASD, classical Heisenberg Monte Carlo temperature scan with the model's ground state and spin waves (2 spins and 1,498 couplings per cell, supercells of some thousands of spins): 4.3 min on 4 vCPUs (Intel Xeon).", "Together these used 37 vCPU-minutes."]}}